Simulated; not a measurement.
{"material": "amorphous Si₆₁Mg₃₉ oxide", "nominal_atomic_percent": {"Mg": 14.94, "O": 61.69, "Si": 23.37}, "how_its_cells_were_made": "The learned potential PET-MAD-S 1.6 cooled 6 melts of about 100 atoms (starting temperature 3700 to 4300 K) at 81 to 95 K/ps, with its pressure corrected to DFT's, to 45% of their starting temperature, and then to 300 K in a few ps. VASP, in r²SCAN+rVV10 without spin, then relaxed each glass's atoms and volume at 0 K. Springs kept the hot anions from pairing. So fast a quench leaves more disorder than a real glass has, and the composition may really crystallise or unmix.", "cells": 6, "density": {"method": "The volume that VASP's r²SCAN+rVV10 gave after the learned potential's quench.", "known_error": "It was 4% from the measured density (root mean square) in 45 oxide glasses and dense films.", "g_per_cm3": 2.62}, "thermal_conductivity": {"method": "Calculated by the harmonic theory of Allen and Feldman, in r²SCAN+rVV10 without spin, by our plane-wave PAW DFT code. That relaxed each cell's atoms again at its volume, to 0.003 eV/Å, and found its force constants by perturbation theory, at 500 eV and Γ. They were interpolated to 4×4×4 wavevectors, with the long-ranged forces of the Born charges. A mode's diffusivity sums its couplings to the others by the heat flux, and we gave that sum's delta function a Gaussian's standard deviation of 1.4 meV, which is four spacings of the lower half of the modes. The modes have Bose–Einstein statistics, and the structure is frozen at every temperature. Anharmonicity, the long free paths of sound waves, any electrons' heat and a film's interfaces are left out.", "known_error": "It usually reads low, and it failed its check on films. For about 55 bulk oxide glasses at room temperature, it gave a median 0.8 of the measured value, and 0.65 to 1.1 for eight in ten. About a quarter of those were measured as diffusivities, which we multiplied by our own heat capacities. For 19 oxide and nitride films the median was 0.8 too, but that range was 0.5 to 1.6, and it predicted the changes between one laboratory's films no better than assuming none. In–Zn and In–Ga–Zn oxides read 0.45 to 0.75, and no oxide of Hf or Zr could be checked. Other temperatures are nearly unchecked, and the cold values can be much lower still, as Si₃N₄'s was at 100 K.", "numerical_tests": "In tests on three to fourteen oxide cells each, other k-points, a higher cutoff or HSE06 moved the value at 300 K by under 2%. Twice the atoms moved Al₂O₃'s by 2%, and SiO₂'s by −1 ± 8%. VASP's force constants, with our own sum, agreed within 3% in two cells.", "cautions": ["Some of these results are doubtful; see the notes after them."], "at_300_k_w_per_m_k": 1.02, "its_standard_error_over_the_cells": 0.03, "by_cell_at_300_k_w_per_m_k": {"1": 1.03, "2": 0.959, "3": 0.888, "4": 1.01, "5": 1.1, "6": 1.11}, "thermal_diffusivity_at_300_k_mm2_per_s": 0.492, "by_temperature_w_per_m_k": {"100 K": 0.485, "150 K": 0.695, "200 K": 0.84, "250 K": 0.941, "300 K": 1.02, "400 K": 1.11, "500 K": 1.17, "600 K": 1.21}, "notes_on_the_results": {"cautions": ["In cell 2, some interpolated modes away from Γ are imaginary, and are left out."]}}, "minimum_thermal_conductivity": {"method": "Cahill and Pohl's formula, for comparison, with the speeds of sound from Voigt's averages of VASP's r²SCAN+rVV10 elastic constants. For those a learned potential proposed how the ions follow a strain.", "known_error": "For about 75 oxides and nitrides, the value at 300 K was a median 1.0 times the measured one, and 0.7 to 1.6 for eight in ten. Such cells' Young's moduli average about a fifth under the measured ones, so the speeds are probably a tenth low.", "longitudinal_and_transverse_speeds_km_per_s": [6.17, 3.47], "at_300_k_w_per_m_k": 1.1, "at_high_temperature_w_per_m_k": 1.3}, "thermodynamics": {"method": "Our harmonic sums over the same r²SCAN+rVV10 modes of our DFT code, at constant volume.", "known_error": "They weren't checked against measurements. They leave out anharmonicity, expansion, the glass transition and the configurational entropy.", "heat_capacity_j_per_g_k": {"100 K": 0.275, "150 K": 0.444, "200 K": 0.584, "250 K": 0.697, "300 K": 0.789, "400 K": 0.922, "500 K": 1.01, "600 K": 1.07}, "vibrational_entropy_at_300_k_j_per_k_and_mole_of_atoms": 14.8, "zero_point_energy_mev_per_atom": 94.6}, "vibrations": {"method": "Our sums over the same harmonic r²SCAN+rVV10 modes and Allen–Feldman diffusivities of our DFT code, with the cells pooled. A participation ratio is 1 where all atoms share a mode's energy equally.", "known_error": "They weren't checked against measurements. In four cells of various glasses, VASP's wavenumbers agreed within about 5 cm⁻¹ (root mean square). So small a cell describes the lowest band poorly, and overstates a localised mode's participation ratio.", "columns": ["per cent of the modes", "their mean diffusivity in mm²/s", "per cent of the conductivity at 300 K", "their mean participation ratio at Γ", "per cent of the infrared intensity at Γ, by the Born charges of every cell"], "by_wavenumber_per_cm": {"0 to 100": [4.9, 0.963, 15.1, 0.44, 0.4], "100 to 200": [12.8, 0.685, 26.9, 0.48, 1.5], "200 to 300": [14.0, 0.56, 22.4, 0.44, 3.7], "300 to 400": [13.9, 0.448, 15.9, 0.46, 7.1], "400 to 500": [12.7, 0.359, 10.1, 0.47, 11.6], "500 to 600": [9.6, 0.272, 4.9, 0.36, 7.2], "600 to 700": [5.0, 0.18, 1.4, 0.28, 4.6], "700 to 800": [4.8, 0.181, 1.0, 0.23, 5.3], "800 to 900": [3.5, 0.108, 0.4, 0.13, 7.6], "900 to 1000": [7.1, 0.143, 0.7, 0.15, 21.8], "1000 to 1100": [6.8, 0.224, 0.8, 0.17, 17.3], "1100 to 1200": [4.0, 0.224, 0.4, 0.11, 9.5], "1200 to 1300": [0.8, 0.186, 0.0, 0.05, 2.4]}}, "dielectric_response": {"method": "Perturbation theory in r²SCAN+rVV10 by our DFT code, on a shifted 2×2×2 mesh, with the ions' part from the harmonic modes at Γ. One soft mode can dominate that part in a cell, so these are medians over every cell.", "known_error": "These weren't themselves checked against measurements. In 356 oxide cells both constants were a median 2% above those of a method in VASP, whose static constant erred by about 25% against measured oxides. That one was 1.6 to 1.8 times too high for five of nine films with much La or Zr, and only 0.4 to 0.6 of the four highest measured constants, those of Nb₂O₅, SrTa₂O₆, LaLuO₃ and a bismuth borate.", "electronic_dielectric_constant": 2.45, "static_dielectric_constant": 6.22, "mean_born_charges_e": {"Mg": 2.02, "O": -1.67, "Si": 3.11}}, "run_times": ["r²SCAN+rVV10 relaxation, perturbation theory with a field and Allen–Feldman sums in our DFT code, 6 runs (99 to 102 atoms): 361 to 493 s each on 16 vCPUs (AMD EPYC)."]}